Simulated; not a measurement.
{"formula": "C", "space_group": "Fd-3m", "property": "point defect", "of": {"defect": "Li on C's site"}, "method": {"name": "HSE06 supercell at one k-point, with the atoms relaxed from where r²SCAN left them after a search in PBEsol, and corrected for its size, with r²SCAN's changes of energy in a larger supercell of 280 atoms", "program": "VASP 6.6.1, with our DFT code for the band gap and the permittivities, and pydefect 0.10.1 for the correction", "known_error": "This sort of defect wasn't checked systematically, but donors' levels deeper than 0.1 eV were 0.3 eV from measured ones on average, and anion vacancies' 0.5 eV; those tests had no larger supercell and no relaxation in the hybrid. This method failed a later check on impurities of many sorts, though it would have passed without the cases in Ge. It missed 11 of 52 measured levels, and we allowed at most a fifth. With each missed one put at a band edge, it was off by 17% of the gap on average, and a guess of mid-gap by 24%. That leaves out 54 more, which it hadn't settled or hadn't been run for. Of the 33 in hosts other than Ge it missed 2, and was off by 9%, against that guess's 24%."}, "notes": ["Each charge's spin was chosen at a k-point that splits degenerate levels, and in PBEsol unless another came close there, so a higher one may be the true one. Only the nearest neighbours are listed, so longer bonds may be left out.", "The remaining notes are on the crystal's structure and ground state.", "A real form can lie above another if it is made at high pressure or temperature. DFT can also misrank two forms, as r²SCAN puts rutile above anatase, and hcp Co above bcc.", "The gap in r²SCAN is typically 20 to 30% too narrow, by our tests."], "caution": "Some of these results are doubtful; see the notes after them.", "structure": {"origin_choice": 2, "cell": {"a": 3.56}, "sites": [["C", "8a", 0.125, 0.125, 0.125]], "relaxed_in": "r²SCAN", "starting_structure": "a measured one from the Crystallography Open Database"}, "values": {"host_band_gap_eV": 5.3, "stable_charges": [1, 0, -1, -2, -3], "transition_levels": [{"charges": "+1/0", "above_valence_band_eV": 1.08, "below_conduction_band_eV": 4.22}, {"charges": "0/-1", "above_valence_band_eV": 2.36, "below_conduction_band_eV": 2.94}, {"charges": "-1/-2", "above_valence_band_eV": 3.37, "below_conduction_band_eV": 1.94}, {"charges": "-2/-3", "above_valence_band_eV": 4.41, "below_conduction_band_eV": 0.89}], "capture_of_a_carrier": {"charge_before": 0, "captures": "electron", "zero_phonon_line_eV": 2.94, "relaxation_energy_eV": 0.34, "mean_phonon_energy_meV": 75, "huang_rhys_factor": 4.6, "classical_barrier_to_nonradiative_capture_eV": 4.91, "emission_peak_if_radiative_eV": 2.6, "emission_width_at_300_K_eV": 0.4}}, "ground_state": {"method": "r²SCAN", "program": "our DFT code", "energy_above_hull_meV_per_atom": 113, "magnetic_order": "none"}, "notes_on_the_results": {"notes": ["Charges from +3 to −3 were calculated, in a supercell of 128 atoms whose images lie 10.1 Å apart. There, at one mean-value k-point, away from Γ, VASP relaxed 25 defect structures with PBEsol, and then, with r²SCAN, the best at each charge that the defect held. A relaxation stops, often at its first step in the second functional, once it is predicted to gain under 4 meV more in the first or 8 meV in the second, and that gain is counted. One that runs out of steps may have up to 50 meV left. The size correction (after Kumagai and Oba) uses a static permittivity of 5.8.", "VASP then relaxed the perfect cell and seven of the defect's structures in HSE06, on the same lattice. The perfect cell's atoms hardly moved. The valence-band top is the perfect cell's highest level, moved by r²SCAN's step from its k-point to the true top, and the gap of 5.3 eV is HSE06's by our DFT code.", "With r²SCAN, VASP also relaxed the states that are stable or nearly so in a larger supercell, of 280 atoms whose images lie 12.8 Å apart, and corrected them likewise. That changed their energies by +0.16 eV at +2, −0.01 eV at +1, +0.03 eV at 0, +0.07 eV at −1, −0.13 eV at −2 and −0.41 eV at −3. HSE06 wasn't run in that cell, and its energies at those charges are given the same changes. A still larger cell might move a level by up to as much again, either way.", "As the Fermi level rises through the gap, the defect's charge goes from +1 to 0, then −1, then −2, then −3. (+1/0) lies 1.08 eV above the valence-band top and 4.22 eV below the conduction-band bottom. (0/−1) lies 2.36 eV above the valence-band top and 2.94 eV below the conduction-band bottom. (−1/−2) lies 3.37 eV above the valence-band top and 1.94 eV below the conduction-band bottom. (−2/−3) lies 4.41 eV above the valence-band top and 0.89 eV below the conduction-band bottom.", "Counting from the valence-band top, the study from r²SCAN's energies, in the same gap, has (+1/0) at 1.15 eV; (0/−1) at 2.44 eV; (−1/−2) at 3.45 eV; (−2/−3) at 4.47 eV.", "At a charge of −3, it has 4 C at 1.72 Å, where C had 4 C at 1.54 Å. At a charge of −2, with one unpaired electron and 38% of the atoms' spin on one C, it has 4 C at 1.70 to 1.84 Å, where C had 4 C at 1.54 Å. At a charge of −1, with two unpaired electrons and 70% of the atoms' spin on four C and one Li, it has 4 C at 1.69 to 1.81 Å, where C had 4 C at 1.54 Å. At a charge of 0, with one unpaired electron and 61% of the atoms' spin on three C, it has 4 C at 1.69 to 2.04 Å, where C had 4 C at 1.54 Å, and lies 0.5 Å off the site. At a charge of +1, with two unpaired electrons and 71% of the atoms' spin on four C and one Li, it has 4 C at 1.75 to 1.96 Å, where C had 4 C at 1.54 Å, and lies 0.3 Å off the site.", "The defect's own relaxation in HSE06 gained 0.02 eV at +3, 0.01 eV at +2, 0.08 eV at +1, 0.03 eV at 0, 0.01 eV at −1, 0.01 eV at −2 and 0.02 eV at −3.", "At a charge of 0 the defect can capture an electron from the conduction-band bottom, which frees 2.94 eV. The atoms then move, by 1.2 amu^½ Å in mass-weighted distance, and give 0.34 eV to phonons, so the emission peaks at 2.60 eV. By the forces that set off that motion, the phonons' mean energy is 75 meV, and so the Huang–Rhys factor is 4.6. That makes the band 0.38 eV wide at half its height in the cold, and 0.40 eV at 300 K. The two states' parabolas cross 4.9 eV up, which is the classical barrier to capture without light. Any error in HSE06's gap passes into these energies. Stiff modes rule the phonons' mean energy, so the Huang–Rhys factor is a lower bound. In our one test, HSE06 put the emission of C in GaN 0.6 eV too low.", "In r²SCAN another spin lay about as low at a charge of −1. The hybrid wasn't run with that spin, so such a charge may be more stable than it seems here.", "HSE06 often makes so wide a gap too narrow, by a few tenths of an eV or, in the widest, by over 2 eV, so levels may lie further from one edge or both than is given, and one just inside the true gap may be missed.", "The functionals r²SCAN and HSE06 agree that this defect can turn positive (a donor level) or negative (an acceptor level), and that it is stable at a charge of +1, 0, −1, −2 and −3. A level counts here however deep it is, and needn't dope the crystal. Of the levels that can be compared, (+1/0) differs most: r²SCAN and HSE06 put it 22% and 20% of the way up their gaps, and differ by 2% of the gap. These results aren't independent: the hybrid starts from r²SCAN's structures and spins and tries no other charge, and r²SCAN takes HSE06's band edges. The defect wasn't calculated in DD-RSH-CAM.", "Across a series of dopants on C's site in this crystal, r²SCAN, HSE06 and DD-RSH-CAM agree on the trend of the levels that all three give as values. Among 16 dopants, 226 pairs of those levels have the same charges and lie at least 5% of the gap apart in some functional, and all three put 226 of these pairs in the same order. That leaves out any level that one of them doesn't settle, on which they may agree less. On whether a dopant can turn positive, negative, both or neither anywhere in the gap, they agree for 14 of the 15 whose stable charges all three give.", "The remaining notes are on the crystal's structure and ground state.", "Another structure of this formula, a measured one (COD 1200018) in space group R-3m, whose strongest bonds, judged by their lengths, form layers, lies 113 meV per atom below the crystal."]}, "run_times": {"this_property": ["Our DFT code, r²SCAN single point (2 atoms, 9×9×9 k-mesh): 3 s on 4 vCPUs (AMD EPYC).", "Our DFT code, HSE06 single point with band energies (2 atoms, 432 k-points, bands at 2 k-points): 3 s on 16 vCPUs (Intel Xeon).", "Our DFT code, r²SCAN single point with band energies (2 atoms, 12×12×12 k-mesh, bands at 4 k-points): 2 s on 4 vCPUs (AMD EPYC).", "Our DFT code, r²SCAN DFPT Γ-point phonons, permittivity and Born charges with their ground state (2 atoms, 9×9×9 k-mesh, further k-points of its own for the field's response): 4 s on 4 vCPUs (AMD EPYC).", "pydefect, finite-size charge corrections, 43 runs: 2 to 3 s each on 4 vCPUs, summing to 97 s.", "Its runs, timed or not, include those on the perfect crystal, and the semilocal search for the defect's structures."]}}